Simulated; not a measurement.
{"formula": "RuSeS", "space_group": "P2_13", "property": "orbital make-up of the electronic states", "method": {"name": "r²SCAN, with Löwdin's projections of the states", "program": "our DFT code", "known_error": "In our tests on 61 crystals, our DFT code and VASP agreed within 0.05 eV on a centre and 1 point on a share nine times in ten, but another choice of orbitals often changes a share by 10 to 60% of itself, and typically moves a centre by 0.1 eV, or by 0.3 for an early metal's d and 0.7 for a metal's p."}, "notes": ["Our DFT code projects the states on free atoms' orbitals, made orthogonal by Löwdin's method, and our own script averages over energy, so counts and shares are approximate.", "A shell's centre is the mean energy of the middle 80% of its filled states, over all its element's atoms, and its marks are the means around their 10% and 90% points. Its count includes its share of the bonds, so a formally empty shell has one too.", "Energies are from the valence-band top, and states are counted down to −12 eV, or −17 for Se 4p and S 3p. A shell may have gaps between its marks, so its centre is a mean and needn't be a level. Weight in a distant band can pull a mark far out, and the centre too.", "The shares of the highest filled and the lowest empty state are means over any states that are degenerate with them. Those within 0.3 eV can differ, since a flatter band nearby can outweigh that state.", "The rest of the states lies in shells that aren't named, such as most elements' outer s, or in no orbital, as between the atoms. Most metals' empty p shells aren't projected on, so their neighbours' counts and shares take in part of that weight.", "These states are calculated without spin–orbit coupling, which would split Se 4p."], "values": {"filled_shells": {"Ru 4d": {"electrons_per_atom": 7.2, "centre_eV": -1.67, "lower_mark_eV": -5.1, "upper_mark_eV": -0.3}, "Se 4p": {"electrons_per_atom": 4.1, "centre_eV": -3.99, "lower_mark_eV": -6.9, "upper_mark_eV": -1.1}, "S 3p": {"electrons_per_atom": 4.2, "centre_eV": -4.26, "lower_mark_eV": -6.7, "upper_mark_eV": -1.3}}, "shares_within_0.3_eV_of_the_valence_band_top_percent": {"Ru 4d": 73, "Se 4p": 12, "S 3p": 11, "the rest": 4}, "shares_within_0.3_eV_of_the_conduction_band_bottom_percent": {"Se 4p": 46, "S 3p": 37, "Ru 4d": 8, "the rest": 10}, "shares_of_the_highest_filled_state_percent": {"Ru 4d": 79, "Se 4p": 9, "S 3p": 8, "the rest": 4}, "shares_of_the_lowest_empty_state_percent": {"Se 4p": 49, "S 3p": 40, "Ru 4d": 1, "the rest": 10}}, "structure": {"cell": {"a": 5.804}, "sites": [["Ru", "4a", 0.008, 0.008, 0.008], ["Se", "4a", 0.3821, 0.3821, 0.3821], ["S", "4a", 0.6151, 0.6151, 0.6151]], "relaxed_in": "r²SCAN", "starting_structure": "a calculated one from the Materials Project"}, "ground_state": {"method": "r²SCAN", "program": "our DFT code", "energy_above_hull_meV_per_atom": 18, "magnetic_order": "none"}, "notes_on_the_results": {"notes": ["The remaining notes are on the crystal's structure and ground state.", "At its size, the gap in r²SCAN is typically 20 to 40% too narrow, by our tests, and can be under half the real one."]}, "run_times": {"this_property": ["Our DFT code, r²SCAN single point with density of states (12 atoms, 5×5×5 k-mesh, 10×10×10 k-mesh for the density of states): 23 s on 16 vCPUs (AMD EPYC)."]}}